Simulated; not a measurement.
{"formula": "Mg4Pd3In8", "space_group": "P-4m2", "property": "orbital make-up of the electronic states", "method": {"name": "r²SCAN, with Löwdin's projections of the states", "program": "our DFT code", "known_error": "In our tests on 61 crystals, our DFT code and VASP agreed within 0.05 eV on a centre and 1 point on a share nine times in ten, but another choice of orbitals often changes a share by 10 to 60% of itself, and typically moves a centre by 0.1 eV, or by 0.3 for an early metal's d and 0.7 for a metal's p."}, "notes": ["Our DFT code projects the states on free atoms' orbitals, made orthogonal by Löwdin's method, and our own script averages over energy, so counts and shares are approximate.", "A shell's centre is the mean energy of the middle 80% of its filled states, over all its element's atoms, and its marks are the means around their 10% and 90% points. Its count includes its share of the bonds, so a formally empty shell has one too.", "Energies are from the Fermi level, and states are counted down to −12 eV, or −17 for In 5s and In 5p. A shell may have gaps between its marks, so its centre is a mean and needn't be a level. Weight in a distant band can pull a mark far out, and the centre too.", "Densities of states are of both spins, and are converged to about 5%, except beside narrow peaks and in dips. Those at the Fermi level are averaged over about 0.1 eV, so beside a steep edge they take in its tail.", "The rest of the states lies in shells that aren't named, such as most elements' outer s, or in no orbital, as between the atoms. Most metals' empty p shells aren't projected on, so their neighbours' counts and shares take in part of that weight.", "These states are calculated without spin–orbit coupling, which would split In 5p."], "values": {"filled_shells": {"Pd 4d": {"electrons_per_atom": 9.5, "centre_eV": -3.44, "lower_mark_eV": -4.6, "upper_mark_eV": -2.2}, "In 5s": {"electrons_per_atom": 1.3, "centre_eV": -5.3, "lower_mark_eV": -8.5, "upper_mark_eV": -1.2}, "In 5p": {"electrons_per_atom": 2.2, "centre_eV": -3.33, "lower_mark_eV": -7.2, "upper_mark_eV": -0.6}}, "states_at_the_fermi_level_per_eV_per_atom": 0.36, "mean_states_per_eV_per_atom_in_ranges_from_the_fermi_level": {"−1.5 to 0 eV": 0.36, "−0.3 to 0 eV": 0.4, "0 to 0.3 eV": 0.4, "0 to 1.5 eV": 0.41}, "shares_at_the_fermi_level_percent": {"In 5p": 53, "In 5s": 19, "Pd 4d": 11, "the rest": 17}, "states_at_the_fermi_level_per_eV_per_atom_of_its_element": {"Pd 4d": 0.19, "In 5s": 0.13, "In 5p": 0.36}}, "structure": {"cell": {"a": 4.502, "c": 15.979}, "sites": [["Mg", "2g", 0, 0.5, 0.1026], ["Mg", "2g", 0, 0.5, 0.5975], ["Pd", "1a", 0, 0, 0], ["Pd", "1b", 0.5, 0.5, 0], ["Pd", "1c", 0.5, 0.5, 0.5], ["In", "2e", 0, 0, 0.2576], ["In", "2f", 0.5, 0.5, 0.2504], ["In", "2g", 0, 0.5, 0.4045], ["In", "2g", 0, 0.5, 0.898]], "relaxed_in": "r²SCAN", "starting_structure": "a calculated one from the Alexandria database"}, "ground_state": {"method": "r²SCAN", "program": "our DFT code", "energy_above_hull_meV_per_atom": 64, "magnetic_order": "none"}, "notes_on_the_results": {"notes": ["Within 1.5 eV of the Fermi level the density of states, per eV and atom and averaged over about 0.1 eV, is highest (0.46) at +0.75 eV. Within 1.5 eV of the Fermi level it is lowest (0.28) at −0.60 eV."]}, "run_times": {"this_property": ["Our DFT code, r²SCAN single point with density of states (15 atoms, 192 k-points, 1,125-point k-mesh for the density of states): 48 s on 16 vCPUs (AMD EPYC)."]}}